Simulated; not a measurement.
{"formula": "Ca5Pt2Ga", "space_group": "I4/mcm", "property": "electric field gradients and quadrupole couplings", "method": {"name": "r²SCAN", "program": "dft", "known_error": "These runs use's own PAW data, which differ from the ground state's."}, "notes": ["The gradients are for atoms at rest. Vzz is the tensor's principal value of largest size. A coupling is the size of eQVzz/h, for the isotope's tabulated quadrupole moment Q (Stone, IAEA, INDC(NDS)-0833, 2021). A site's number counts its element's sites in the structure's order.", "Spin–orbit coupling is left out, which can move the gradients at and beside Pt. In our tests it moved some heavy elements' by next to nothing, and Bi's in Bi₂Se₃ by over half.", "We haven't compared a gradient at Pt with measurement, so the known error doesn't cover it."], "caution": "Some of these results are doubtful; see the notes after them.", "structure": {"cell": {"a": 7.743, "c": 14.208}, "sites": [["Ca", "4c", 0, 0, 0], ["Ca", "16l", 0.1718, 0.6718, 0.1377], ["Pt", "8h", 0.3745, 0.8745, 0], ["Ga", "4a", 0, 0, 0.25]], "relaxed_in": "r²SCAN", "starting_structure": "a guess, made by putting other elements into another crystal's structure, and relaxing or resizing it with learned potentials"}, "values": {"sites": {"Ca1": {"Vzz_1e21_V_per_m2": 2.32, "asymmetry": 0.0, "isotope": "43Ca", "quadrupole_coupling_size_MHz": 2.29, "highest_NQR_line_MHz": 0.49}, "Ca2": {"Vzz_1e21_V_per_m2": 0.74, "asymmetry": 0.03, "isotope": "43Ca", "quadrupole_coupling_size_MHz": 0.731, "highest_NQR_line_MHz": 0.157}, "Pt": {"Vzz_1e21_V_per_m2": -18.7, "asymmetry": 0.08, "Vzz_axis": "at right angles to c (towards a neighbouring Pt)"}, "Ga": {"Vzz_1e21_V_per_m2": 1.14, "asymmetry": 0.0, "isotope": "69Ga", "quadrupole_coupling_size_MHz": 4.7, "highest_NQR_line_MHz": 2.35}}}, "ground_state": {"method": "r²SCAN", "program": "dft", "energy_above_hull_meV_per_atom": 1, "magnetic_order": "none"}, "notes_on_the_results": {"notes": ["Among the atoms of Pt, Vzz lies along 2 different directions.", "By Löwdin's projections in the DFT code, Pt's d orbitals hold 9.23 electrons, and dxy + dx²−y² − (dxz + dyz)/2 − dz² is +0.04, with z along the axis of Vzz. These counts move charge from anions to cations, so they compare only between sites with like neighbours, and to about 0.03 electron. A positive imbalance makes Vzz more positive, but uneven p orbitals, which aren't counted, often outweigh it.", "The gradient at Pt is what is left of large parts that cancel.", "At Ca1, Ca2 and Ga, a coarser mesh of k-points may change the gradient by up to a quarter, or by 0.04 × 10²¹ V/m² where it is small."]}, "run_times": {"this_property": ["r²SCAN single point with electric field gradients (16 atoms, 432 k-points): 63 s on 4 vCPUs (Intel Xeon).", "r²SCAN single point with electric field gradients on a coarser k-mesh as a check (16 atoms, 200 k-points): 2.1 min on 4 vCPUs (Intel Xeon).", "r²SCAN single point (16 atoms, 200 k-points): 41 s on 4 vCPUs (AMD EPYC).", "Together these used 16 vCPU-minutes."]}}